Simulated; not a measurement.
{"formula": "V5Mo4Ni", "space_group": "P4/mmm", "property": "plasma frequency and Fermi velocity", "method": {"name": "r²SCAN", "program": "The DFT code and BoltzTraP2 26.3.1", "known_error": "In our tests on 28 metals, its plasma frequencies missed the measured ones by 13% in the median and were mostly too high, most of all in the magnets Fe and FeSn, at 1.7 and 2.6 times the measured."}, "notes": ["BoltzTraP2 interpolated the bands from 904 irreducible k-points. The sums over the Fermi surface are at 300 K, without spin–orbit coupling. The plasma frequency is Drude's, unscreened. All electrons are taken to have one mean free path λ, which isn't calculated. Correlations that make electrons heavier are left out.", "These are the figures of the magnetic order that is given, and can change much with that order.", "The remaining notes are on the crystal's structure and ground state.", "r²SCAN can give a metal moments that are too large, or that the real one lacks, and can choose the wrong order."], "caution": "The crystal's structure or ground state is in some doubt; see the notes after the results.", "structure": {"cell": {"a": 3.053, "c": 14.92}, "sites": [["V", "1a", 0, 0, 0], ["V", "2g", 0, 0, 0.2058], ["V", "2g", 0, 0, 0.4062], ["Mo", "2h", 0.5, 0.5, 0.1023], ["Mo", "2h", 0.5, 0.5, 0.3082], ["Ni", "1d", 0.5, 0.5, 0.5]], "relaxed_in": "r²SCAN", "starting_structure": "a calculated one from the Alexandria database"}, "values": {"plasma_frequency_eV": 4.93, "rms_fermi_velocity_1e5_m_per_s": 4.14, "resistivity_times_mean_free_path_1e-16_ohm_m2": 9.65, "lowest_plasma_frequency_eV": 3.99, "highest_plasma_frequency_eV": 5.34, "resistivity_times_mean_free_path_along_best_axis_1e-16_ohm_m2": 8.13, "resistivity_times_mean_free_path_along_worst_axis_1e-16_ohm_m2": 15.4, "spin_polarisation_of_current_percent": -4}, "ground_state": {"method": "r²SCAN", "program": "dft", "energy_above_hull_meV_per_atom": 47, "magnetic_order": "ferromagnetic", "kind_of_order_is_decided_in_this_method": false}, "notes_on_the_results": {"notes": ["The plasma frequency is 5.34 eV in the ab plane and 3.99 along c, with a root mean square of 4.93.", "The resistivity times λ is 8.13 × 10⁻¹⁶ Ω m² in the ab plane and 15.4 along c, with a harmonic mean of 9.65.", "The mean plasma frequency is 3.42 eV for the majority spin and 3.56 eV for the minority spin, which add in squares. In these sums the two spins have 0.42 and 0.33 states per eV and atom, with root-mean-square velocities of 3.83 and 4.51 × 10⁵ m/s. With one relaxation time, the current's spin polarisation is 4%, in favour of the minority spin.", "The remaining notes are on the crystal's structure and ground state.", "The magnetic order is undecided, since the lowest states are too close to rank with confidence."]}, "run_times": {"this_property": ["r²SCAN single point with band energies, 8 runs (10 atoms, 676 k-points, spin-polarised): from 20 s (bands at 144 k-points) to 36 s (bands at 320 k-points) on 16 vCPUs (AMD EPYC), summing to 3.8 min.", "BoltzTraP2, band interpolation and Boltzmann transport, 4 runs (10 atoms): from 8 s (27 bands, 70 irreducible k-points) to 15 s (28 bands, 904 irreducible k-points) on 4 vCPUs (Intel Xeon), summing to 41 s.", "Together these used 63 vCPU-minutes."]}}